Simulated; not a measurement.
{"material": "amorphous SiO₂/largely crystalline HfO₂ with an oxide layer of 50% Ga and 50% Sn, at 3.6×10¹⁴ cations/cm²", "family": "thinner and thicker dipole layers between amorphous silica and largely crystalline hafnia", "design": {"dopant": "Sn", "codopant": "Ga", "share": 50, "cations": 4}, "added_cations_1e14_per_cm2": {"Ga": 1.81, "Sn": 1.81}, "method": "Learned potentials made this structure. NEP89 quenched the two films, and PET-MAD relaxed them, and then, with every mass set to 25 u, melted the middle of the stack at 5000 K, held it at 3200 K for 4.5 ps, cooled it to 1400 K in 9 ps and then to 100 K, and relaxed it. r²SCAN at 500 eV (PAW, Γ point, dipole correction) then relaxed it for up to 12 steps, towards 0.12 eV/Å. Atoms tagged 0 stayed where the potentials put them, and those tagged 2 moved as one body. The undoped stacks' and crystalline oxides' values were calculated beforehand in the DFT code, with the same PAW files. A threshold shift is the vacuum step of a blank, which is the same stack with a layer of HfO₂, less this stack's. The blank's layer has as many cations as this one. What HSE06 adds to the blank is taken from a blank with eight. No cell was tested for whether bonds still join the silica to the hafnia.", "check_against_measurements": "At this dose the method failed its check. With La, Al and Y, mean shifts from the blank were 0.165 V off, where predicting no shift gives 0.166, though the three came out in the measured order. From the stack with no layer, which wasn't the check's zero, they were 0.05 V off. The measured values were interpolated or scaled from other doses, and the other elements and quantities are unchecked at this one. No measured shift was compared for Ga. No measured shift was compared for Sn.", "limits": "There is no silicon channel, gate metal or fixed charge, and the layer was put at the interface by hand. The potentials have no explicit long-range electrostatics. PET-MAD's energies favour large dipoles more than r²SCAN's do, so it probably exaggerates differences between layers. The slab's free faces can set its gap. The melt's height is fixed by an assumed volume for each oxide, which the added thickness mostly repeats.", "note": "This is one small glass. Its step scatters from glass to glass by 0.6 to 1.2 V, depending on the layer, so only the mean of many is a prediction. A state's shares are as the DFT code divides it among the atoms, and another division would give other shares.", "zero_of_the_shifts": "The blank only adds HfO₂ to HfO₂, which should shift nothing, yet its vacuum step lies 0.21 ± 0.05 V from that of the stack with no layer, for an unknown cause. So the zero of these shifts is unsure by about that much, and those from the blank were mostly more negative than the measured ones.", "threshold_shift_of_all_cells_V": {"mean": 0.028, "standard_error": 0.079, "cells": 119, "mean_from_the_stack_with_no_layer": 0.277}, "r2SCAN": {"vacuum_step_hafnia_less_silica_eV": -2.635, "slab_gap_eV": 0.627, "highest_filled_state_shares": {"O": 0.96, "Si": 0.03, "Hf": 0.0, "Ga": 0.0, "Sn": 0.01}, "lowest_empty_state_shares": {"O": 0.5, "Si": 0.01, "Hf": 0.03, "Ga": 0.0, "Sn": 0.46}, "threshold_shift_V": 0.792, "largest_force_left_eV_per_angstrom": 0.101, "dopants": {"Ga": {"effective_coordination_number": 3.99, "oxygen_bond_angstrom": 1.874, "share_of_its_oxygens_on_Si": 0.25, "share_of_its_oxygens_on_Hf": 0.88}, "Sn": {"effective_coordination_number": 4.47, "oxygen_bond_angstrom": 2.013, "share_of_its_oxygens_on_Si": 0.67, "share_of_its_oxygens_on_Hf": 0.56}}, "Si_O_Si_bridges": 41, "oxygens_on_one_Si": 14, "O_O_bonds": 0}, "structure_from_the_learned_potentials": {"cell_angstrom": [10.5, 10.5, 28.0], "elements": "O Si O Si O O O Si Si Si Si O O O O O O O Si O O O O O O O O Si Si O O O Si Si Si Si O O O O O Si O Si Si O O Si O O O Si Si Si O O Si O O O O O O O O O O Si Si O O Si O O O Hf Hf O O O O Hf Hf O O Hf O O O Hf Hf O Hf O O O O O O Hf Hf Hf O Hf Hf O O O O O O O O O Hf Hf Hf O O O O Hf Hf O O O Hf O O Hf O Hf Hf O Hf O O O O Hf O O O O Ga Ga Sn O O O O O Sn O O", "tags": "00011100100010000111001100100010110000110000111000011111110011111011111012211122112222122111112111222211121111111112222122222211112121212212222211111111111", "positions_angstrom": [[5.39, 8.342, 5.885], [2.246, 3.444, 5.968], [2.34, 6.485, 7.953], [0.943, 8.871, 11.179], [8.782, 4.958, 10.69], [6.654, 7.311, 12.653], [1.194, 2.421, 5.251], [0.856, 8.887, 6.467], [7.288, 4.584, 10.087], [4.861, 2.137, 6.583], [2.404, 6.354, 6.324], [0.125, 1.775, 7.576], [7.888, 10.412, 10.532], [1.341, 10.381, 6.03], [5.27, 7.155, 8.2], [6.27, 3.005, 6.595], [5.158, 4.375, 8.443], [3.754, 3.122, 10.563], [0.907, 1.33, 11.273], [4.055, 6.821, 12.153], [3.773, 2.955, 5.676], [7.704, 4.504, 8.479], [8.914, 9.53, 12.835], [3.045, 4.54, 12.863], [3.962, 6.274, 5.955], [1.108, 8.76, 8.065], [2.156, 8.17, 10.269], [6.443, 4.4, 7.448], [5.823, 9.786, 6.498], [7.312, 9.922, 5.909], [6.381, 3.147, 10.194], [1.628, 7.661, 5.728], [4.549, 2.41, 14.621], [7.44, 1.717, 14.234], [0.986, 2.712, 8.556], [5.941, 8.342, 9.056], [6.418, 5.698, 6.456], [5.719, 9.681, 8.127], [1.458, 10.342, 11.56], [10.05, 9.045, 10.244], [4.353, 1.982, 8.134], [0.433, 1.247, 6.072], [5.031, 0.62, 6.025], [8.786, 10.09, 6.462], [8.512, 0.351, 11.964], [5.381, 8.254, 10.535], [2.202, 6.848, 14.705], [1.553, 7.498, 8.966], [9.752, 8.802, 6.199], [9.444, 0.815, 5.61], [1.853, 4.984, 5.633], [3.146, 3.141, 12.125], [10.387, 5.179, 10.224], [5.52, 6.949, 11.544], [9.817, 1.304, 11.627], [1.684, 2.406, 12.175], [8.745, 7.498, 16.776], [4.127, 2.25, 13.061], [0.121, 3.906, 9.203], [8.699, 10.322, 8.078], [7.605, 8.214, 9.158], [6.237, 5.702, 10.694], [6.169, 2.697, 14.554], [0.234, 6.558, 9.372], [1.35, 1.693, 9.75], [2.088, 3.343, 7.567], [0.902, 5.226, 11.467], [8.639, 9.452, 9.474], [4.887, 3.067, 9.4], [8.916, 2.352, 14.199], [7.298, 1.103, 12.728], [5.295, 6.881, 6.598], [0.808, 4.11, 15.254], [7.807, 0.542, 22.745], [7.479, 9.292, 20.932], [4.809, 5.809, 18.565], [7.585, 0.509, 17.422], [0.603, 7.552, 19.064], [10.248, 0.547, 22.694], [4.95, 9.298, 20.735], [6.154, 4.124, 19.173], [0.071, 2.244, 15.263], [1.116, 4.042, 21.22], [2.556, 4.04, 22.747], [4.997, 7.546, 22.694], [8.953, 5.792, 22.32], [8.536, 4.624, 15.744], [7.807, 4.042, 22.749], [2.23, 2.292, 20.933], [10.343, 2.258, 18.573], [7.443, 4.383, 17.299], [3.716, 3.425, 15.536], [10.449, 5.637, 18.514], [6.109, 9.53, 17.025], [2.557, 0.541, 22.746], [10.289, 6.915, 16.394], [8.996, 0.564, 18.911], [9.41, 1.675, 16.803], [7.479, 2.293, 20.933], [3.701, 5.791, 22.322], [3.702, 9.29, 22.32], [6.366, 4.043, 21.222], [9.605, 6.283, 13.568], [2.08, 7.519, 16.527], [10.382, 9.49, 18.648], [2.229, 9.292, 20.932], [4.288, 0.927, 15.331], [3.578, 7.421, 18.097], [1.437, 2.325, 17.102], [0.95, 3.992, 19.188], [1.179, 9.36, 17.041], [5.894, 5.602, 17.004], [7.341, 0.497, 15.329], [1.729, 5.599, 17.324], [5.002, 2.315, 18.613], [1.116, 0.542, 21.221], [8.953, 2.292, 22.322], [10.248, 4.047, 22.691], [10.202, 2.299, 20.736], [8.439, 6.365, 17.916], [7.808, 7.542, 22.746], [1.117, 7.542, 21.218], [8.952, 9.292, 22.321], [2.557, 7.54, 22.745], [10.201, 9.301, 20.735], [10.2, 5.801, 20.735], [4.804, 9.168, 18.438], [3.793, 0.688, 18.141], [3.557, 9.104, 16.265], [8.348, 7.734, 13.498], [2.229, 5.79, 20.932], [2.526, 0.39, 16.466], [6.366, 7.542, 21.221], [6.188, 0.492, 19.102], [6.366, 0.541, 21.22], [5.921, 7.574, 19.141], [7.479, 5.791, 20.934], [10.248, 7.547, 22.691], [1.033, 0.579, 19.135], [3.702, 2.291, 22.322], [4.952, 2.298, 20.738], [4.997, 4.046, 22.693], [4.998, 0.543, 22.693], [4.95, 5.8, 20.737], [2.427, 3.936, 16.759], [10.027, 5.403, 15.055], [5.395, 9.566, 15.008], [7.9, 7.676, 15.424], [8.81, 8.993, 17.438], [0.928, 7.908, 12.449], [6.627, 2.38, 17.354], [9.12, 3.957, 18.436], [2.177, 6.31, 12.721], [1.367, 0.836, 14.921], [3.769, 3.919, 18.199]]}, "structure_after_r2SCAN": {"cell_angstrom": [10.5, 10.5, 28.0], "elements": "O Si O Si O O O Si Si Si Si O O O O O O O Si O O O O O O O O Si Si O O O Si Si Si Si O O O O O Si O Si Si O O Si O O O Si Si Si O O Si O O O O O O O O O O Si Si O O Si O O O Hf Hf O O O O Hf Hf O O Hf O O O Hf Hf O Hf O O O O O O Hf Hf Hf O Hf Hf O O O O O O O O O Hf Hf Hf O O O O Hf Hf O O O Hf O O Hf O Hf Hf O Hf O O O O Hf O O O O Ga Ga Sn O O O O O Sn O O", "tags": "00011100100010000111001100100010110000110000111000011111110011111011111012211122112222122111112111222211121111111112222122222211112121212212222211111111111", "positions_angstrom": [[5.39, 8.342, 5.885], [2.246, 3.444, 5.968], [2.34, 6.485, 7.953], [0.921, 8.849, 11.176], [8.792, 4.96, 10.691], [6.685, 7.419, 12.723], [1.194, 2.421, 5.251], [0.856, 8.887, 6.467], [7.29, 4.591, 10.084], [4.861, 2.137, 6.583], [2.404, 6.354, 6.324], [0.125, 1.775, 7.576], [7.891, 10.362, 10.495], [1.341, 10.381, 6.03], [5.27, 7.155, 8.2], [6.27, 3.005, 6.595], [5.158, 4.375, 8.443], [3.717, 3.129, 10.498], [0.928, 1.304, 11.252], [4.11, 6.859, 12.212], [3.773, 2.955, 5.676], [7.704, 4.504, 8.479], [8.959, 9.514, 12.817], [3.086, 4.518, 12.807], [3.962, 6.274, 5.955], [1.108, 8.76, 8.065], [2.149, 8.129, 10.301], [6.443, 4.4, 7.448], [5.823, 9.786, 6.498], [7.312, 9.922, 5.909], [6.36, 3.172, 10.216], [1.628, 7.661, 5.728], [4.618, 2.324, 14.464], [7.444, 1.553, 14.114], [0.986, 2.712, 8.556], [5.941, 8.342, 9.056], [6.418, 5.698, 6.456], [5.719, 9.681, 8.127], [1.453, 10.311, 11.567], [10.042, 9.017, 10.244], [4.353, 1.982, 8.134], [0.433, 1.247, 6.072], [5.031, 0.62, 6.025], [8.786, 10.09, 6.462], [8.554, 0.297, 11.888], [5.414, 8.277, 10.556], [2.246, 6.654, 14.602], [1.553, 7.498, 8.966], [9.752, 8.802, 6.199], [9.444, 0.815, 5.61], [1.853, 4.984, 5.633], [3.15, 3.131, 12.046], [10.385, 5.18, 10.191], [5.569, 6.99, 11.572], [9.829, 1.288, 11.595], [1.704, 2.363, 12.192], [8.963, 7.332, 16.664], [4.2, 2.231, 12.925], [0.121, 3.906, 9.203], [8.699, 10.322, 8.078], [7.608, 8.174, 9.144], [6.291, 5.741, 10.753], [6.24, 2.56, 14.518], [0.221, 6.57, 9.37], [1.366, 1.688, 9.749], [2.088, 3.343, 7.567], [0.942, 5.197, 11.413], [8.641, 9.412, 9.428], [4.886, 3.059, 9.37], [8.95, 2.036, 14.248], [7.287, 1.041, 12.607], [5.295, 6.881, 6.598], [0.936, 3.908, 15.241], [8.054, 0.315, 22.677], [7.726, 9.065, 20.864], [5.005, 5.566, 18.486], [7.852, 0.289, 17.465], [0.835, 7.339, 18.978], [10.495, 0.32, 22.626], [5.197, 9.072, 20.668], [6.363, 3.905, 19.077], [0.165, 2.068, 15.202], [1.364, 3.815, 21.152], [2.803, 3.814, 22.679], [5.244, 7.32, 22.626], [9.2, 5.565, 22.252], [8.755, 4.38, 15.679], [8.054, 3.815, 22.681], [2.477, 2.065, 20.865], [10.538, 2.052, 18.544], [7.655, 4.172, 17.224], [3.79, 3.216, 15.473], [10.636, 5.428, 18.484], [6.334, 9.261, 17.02], [2.804, 0.314, 22.679], [10.496, 6.754, 16.276], [9.199, 0.336, 18.931], [9.567, 1.415, 16.779], [7.726, 2.066, 20.865], [3.948, 5.564, 22.254], [3.949, 9.064, 22.252], [6.614, 3.817, 21.154], [9.659, 6.092, 13.493], [2.245, 7.268, 16.397], [10.636, 9.257, 18.597], [2.476, 9.065, 20.864], [4.366, 0.771, 15.082], [3.853, 7.307, 17.944], [1.604, 2.083, 17.027], [1.167, 3.766, 19.089], [1.49, 9.144, 16.978], [6.082, 5.378, 16.931], [7.248, 0.201, 15.132], [1.942, 5.415, 17.279], [5.227, 2.101, 18.543], [1.363, 0.315, 21.153], [9.2, 2.066, 22.254], [10.495, 3.82, 22.623], [10.449, 2.072, 20.668], [8.662, 6.185, 17.803], [8.055, 7.315, 22.678], [1.364, 7.315, 21.151], [9.199, 9.065, 22.253], [2.804, 7.314, 22.677], [10.448, 9.074, 20.667], [10.448, 5.574, 20.667], [5.053, 8.897, 18.547], [4.076, 0.465, 17.905], [3.767, 8.898, 15.805], [8.526, 7.64, 13.374], [2.476, 5.564, 20.864], [2.61, 0.236, 16.359], [6.614, 7.315, 21.153], [6.421, 0.263, 19.038], [6.613, 0.315, 21.152], [6.168, 7.332, 19.072], [7.727, 5.564, 20.866], [10.495, 7.32, 22.623], [1.26, 0.358, 19.042], [3.949, 2.064, 22.254], [5.199, 2.071, 20.67], [5.244, 3.819, 22.625], [5.245, 0.317, 22.625], [5.198, 5.574, 20.669], [2.566, 3.726, 16.746], [10.199, 5.229, 14.941], [5.519, 9.645, 15.268], [8.11, 7.588, 15.321], [9.067, 8.826, 17.351], [0.866, 7.864, 12.447], [6.849, 2.124, 17.271], [9.314, 3.749, 18.384], [2.212, 6.283, 12.581], [1.438, 0.644, 14.849], [3.967, 3.686, 18.125]]}, "run_times": ["melt and quench of 2 cells with the learned potential PET-MAD, 64 runs (155 atoms): 1,915 to 4,981 s each on 4 vCPUs (AMD EPYC, Intel Xeon).", "r²SCAN relaxation, 128 runs (155 atoms): 108 to 999 s each on 16 vCPUs (AMD EPYC, Intel Xeon).", "HSE06 single point, 4 runs (155 atoms): 549 to 798 s each on 16 vCPUs (AMD EPYC, Intel Xeon)."]}